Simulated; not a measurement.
{"formula": "Nd4B4O11F2", "space_group": "C2/c", "property": "electric field gradients and quadrupole couplings", "method": {"name": "r²SCAN", "program": "our DFT code", "known_error": "In our tests on 74 crystals, 83 quadrupole couplings of various elements lay typically 10% from the measured ones, and within 25% four times in five, though small ones can be far off."}, "notes": ["The gradients are for atoms at rest. Vzz is the tensor's principal value of largest size. A coupling is the size of eQVzz/h, for the isotope's tabulated quadrupole moment Q (Stone, IAEA, INDC(NDS)-0833, 2021). A site's number counts its element's sites in the structure's order.", "Any hyperfine field from the 4f moments of Nd is left out.", "The remaining notes are on the crystal's structure and ground state.", "Nd is calculated as trivalent, with its 4f electrons held in the core, so their moment and levels are left out. Its PAW file is pslibrary's, regenerated with an added f projector that was set by agreement with VASP.", "The gap in r²SCAN is usually too narrow, but the 4f levels that are left out, above all Pr's and Tb's, can really lie inside a wide gap, and make the real one narrower still."], "caution": "Some of these results are doubtful; see the notes after them.", "structure": {"cell": {"a": 13.885, "b": 4.706, "c": 13.971, "beta": 91.07}, "sites": [["Nd", "8f", 0.0583, 0.0262, 0.3707], ["Nd", "8f", 0.2211, 0.0228, 0.1283], ["B", "8f", 0.0925, 0.4818, 0.215], ["B", "8f", 0.0944, 0.4503, 0.5271], ["O", "4e", 0, 0.358, 0.25], ["O", "8f", 0.0804, 0.164, 0.5371], ["O", "8f", 0.0876, 0.376, 0.1073], ["O", "8f", 0.0997, 0.2206, 0.7253], ["O", "8f", 0.1125, 0.444, 0.9383], ["O", "8f", 0.171, 0.3192, 0.2574], ["F", "8f", 0.23, 0.0217, 0.4244]], "relaxed_in": "r²SCAN", "starting_structure": "a calculated one from the Materials Project"}, "values": {"sites": {"Nd1": {"Vzz_1e21_V_per_m2": null}, "Nd2": {"Vzz_1e21_V_per_m2": null}, "B1": {"Vzz_1e21_V_per_m2": -1.09, "asymmetry": 0.97, "isotope": "11B", "quadrupole_coupling_size_MHz": 1.07, "highest_NQR_line_MHz": 0.611}, "B2": {"Vzz_1e21_V_per_m2": 2.74, "asymmetry": 0.21, "Vzz_axis": "at 89° to its shortest bond (to O)", "isotope": "11B", "quadrupole_coupling_size_MHz": 2.69, "highest_NQR_line_MHz": 1.35}, "O1": {"Vzz_1e21_V_per_m2": 8.16, "asymmetry": 0.56, "isotope": "17O", "quadrupole_coupling_size_MHz": 5.05, "highest_NQR_line_MHz": 1.44}, "O2": {"Vzz_1e21_V_per_m2": -6.19, "asymmetry": 0.52, "isotope": "17O", "quadrupole_coupling_size_MHz": 3.83, "highest_NQR_line_MHz": 1.1}, "O3": {"Vzz_1e21_V_per_m2": 7.38, "asymmetry": 0.4, "isotope": "17O", "quadrupole_coupling_size_MHz": 4.57, "highest_NQR_line_MHz": 1.33}, "O4": {"Vzz_1e21_V_per_m2": 5.54, "asymmetry": 0.06, "isotope": "17O", "quadrupole_coupling_size_MHz": 3.43, "highest_NQR_line_MHz": 1.03}, "O5": {"Vzz_1e21_V_per_m2": -5.15, "asymmetry": 0.94, "isotope": "17O", "quadrupole_coupling_size_MHz": 3.19, "highest_NQR_line_MHz": 0.853}, "O6": {"Vzz_1e21_V_per_m2": 5.56, "asymmetry": 0.22, "isotope": "17O", "quadrupole_coupling_size_MHz": 3.44, "highest_NQR_line_MHz": 1.02}, "F": {"Vzz_1e21_V_per_m2": -2.29, "asymmetry": 0.52}}}, "ground_state": {"method": "r²SCAN", "program": "our DFT code", "energy_above_hull_meV_per_atom": 0, "magnetic_order_without_4f_moments": "none"}, "notes_on_the_results": {"notes": ["In 10²¹ V/m², Vzz comes out as −14.8 (asymmetry 0.54) at Nd1 and −13.2 (asymmetry 0.39) at Nd2. That isn't given as a value, since the 4f electrons are frozen as a round shell, which leaves out their own gradient.", "By Löwdin's projections, B1's p orbital along the axis of Vzz holds 0.63 electrons, and the two across it 0.59 each on average; B2's p orbital along the axis of Vzz holds 0.53 electrons, and the two across it 0.65 each on average. These counts move charge from anions to cations, so they compare only between sites with like neighbours, and to about 0.03 electron. In our tests an imbalance of under 0.2 electron followed the gradient poorly.", "Where the asymmetry is near 1, Vzz's sign and axis say little."]}, "run_times": {"this_property": ["Our DFT code, r²SCAN single point with electric field gradients (42 atoms, 80 k-points): 17 s on 16 vCPUs (AMD EPYC).", "Our DFT code, r²SCAN single point (42 atoms, 80 k-points): 25 s on 16 vCPUs (AMD EPYC).", "Together these used 11 vCPU-minutes."]}}